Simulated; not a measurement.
{"subject": "Segregation of H as an interstitial to the (112)[1-10] symmetric tilt boundary of MoSi2 (C11b)", "series": ["Guests as interstitials at the (112)[1-10] symmetric tilt boundary of MoSi2 (C11b), in which the guest changes", "H as an interstitial at the grain boundaries of MoSi2 (C11b), in which the boundary changes"], "method": "Plane-wave PAW r²SCAN, at a cutoff of 510 eV, with no spin–orbit coupling, zero-point energy or entropy. The periodic cell has 168 sites and one guest for every 0.82 nm² of the boundary, 9.1 Å from its images. Its size is fixed, and its second boundary, whose atoms are held, is 14.1 Å away. The learned potential PET-MAD proposed forms at the boundary from 57 starts. r²SCAN relaxed 6 of those forms, mostly the likeliest to be lowest. The perfect crystal, in a cell of 81 sites, was searched likewise. Throughout, the perfect crystal included, the guest is an added atom. It may prefer another sort of site, which isn't compared here. A guest beside a vacancy wasn't tried, and a large one may lie lower there. Relaxations ran to 0.015 eV/Å, looser than the program's default, on 5 k-points with a Gaussian smearing of 0.25 eV. Each energy is a single point on 24 k-points, at a smearing of 0.15 eV, with a search for lower electronic states, extrapolated to no smearing. In those the program solves a few k-points and interpolates to the rest, which isn't its default, and the search's trials take a coarser mesh. The other cells' meshes are about as dense. The other methods are such single points on r²SCAN's lowest structures, scaled to their own volume of MoSi2: PBEsol (480 eV, lengths × 0.9978) and RPBE (480 eV, lengths × 1.0101). Neighbours are an element's atoms up to 1.25 times as far as its nearest. A segregation energy is a form's energy less that of the guest's lowest form in the perfect crystal, so a negative one means that the boundary binds it. The perfect crystal's lowest form was also relaxed in r²SCAN in a cell of 432 sites. That changes its lowest energy by -0.05 eV in r²SCAN, -0.05 eV in PBEsol and -0.05 eV in RPBE, and the segregation energies count from there. Whether the guest would dissolve or precipitate isn't tested.", "known_errors": "In our tests on 6 cases in conducting compounds, twice the area moved the lowest segregation energy by 0.03 eV on average (3% of the mean size, and at most 0.05 eV), and the change in the work of separation by 0.02 eV on average (2% of the mean size, and at most 0.03 eV). Harder searches on other potentials found a form over 0.05 eV lower, in the bulk or at the boundary, in 1 of 20 random cases, and on the faces in 1 of 20. The wider cells were of NiAl, RuAl and TiN, the searches were in those, ZrN and TaN, and neither had a silicide or an antisite. An added guest in a conducting compound has many forms. In MoSi2 and WSi2 a defect's energy can converge slowly with the cell's size. So a weak binding's sign may differ at a lower coverage. ", "lab_check": "Too few measurements could be compared to pass or fail our segregation energies in conducting compounds. Against the only one, a loosely measured free energy in NiAl, r²SCAN bound the guest too strongly, by 438% of the measured size.", "clean_boundary": {"method": "r²SCAN", "crystal": "C11b", "disorientation_deg": 60.05, "energy_J_m2": 1.623, "excess_volume_A": 0.39, "work_of_separation_J_m2": 3.45, "roomiest_hole_radius_A": 2.3, "roomiest_hole_radius_in_the_bulk_A": 1.73, "repeat_in_coincidence_cells": 1, "found_by": "A search of 1,605 trials on interatomic potentials, ranked by the learned PET-MAD, varied the grains' slide, the boundary's number of atoms and its repeat, at the crystal's composition. r²SCAN relaxed the lowest candidates, and this is the lowest of those that ended soundly, or the simplest that ties with it."}, "in_the_perfect_crystal": [{"form": "interstitial", "r²SCAN": {"nearest_site_of_the_clean_cell_A": 1.65, "guest_to_neighbours_A": {"Si": [1.8, 1.8], "Mo": [1.84, 1.84]}, "guest_Voronoi_volume_A3": 7.6, "largest_move_of_the_host_A": 0.15, "guest_Bader_charge_e": -0.62}}], "at_the_boundary": [{"form": "interstitial, 0.3 Å from the plane", "such_places_per_nm2": 19.56, "r²SCAN": {"nearest_site_of_the_clean_cell_A": 1.95, "guest_to_neighbours_A": {"Mo": [1.89, 1.98], "Si": [2.3, 2.42, 2.59, 2.65, 2.71, 2.87]}, "guest_Voronoi_volume_A3": 11.3, "largest_move_of_the_host_A": 0.08, "guest_Bader_charge_e": -0.3, "segregation_energy_eV": -0.9}}, {"form": "interstitial, 2.6 Å from the plane", "such_places_per_nm2": 19.56, "r²SCAN": {"nearest_site_of_the_clean_cell_A": 1.58, "guest_to_neighbours_A": {"Si": [1.8, 1.99], "Mo": [1.81, 1.87]}, "guest_Voronoi_volume_A3": 7.9, "largest_move_of_the_host_A": 0.22, "guest_Bader_charge_e": -0.54, "segregation_energy_eV": -0.2}}, {"form": "interstitial, 3.6 Å from the plane", "such_places_per_nm2": 19.56, "r²SCAN": {"nearest_site_of_the_clean_cell_A": 1.61, "guest_to_neighbours_A": {"Si": [1.79, 1.83], "Mo": [1.82, 1.83]}, "guest_Voronoi_volume_A3": 7.7, "largest_move_of_the_host_A": 0.18, "guest_Bader_charge_e": -0.6, "segregation_energy_eV": -0.16}}, {"form": "interstitial, 2.5 Å from the plane", "such_places_per_nm2": 9.78, "r²SCAN": {"nearest_site_of_the_clean_cell_A": 1.46, "guest_to_neighbours_A": {"Si": [1.68, 1.7], "Mo": [1.72]}, "guest_Voronoi_volume_A3": 8.6, "largest_move_of_the_host_A": 0.24, "guest_Bader_charge_e": -0.71, "segregation_energy_eV": -0.09}}, {"form": "interstitial, on the plane", "such_places_per_nm2": 9.78, "r²SCAN": {"nearest_site_of_the_clean_cell_A": 1.6, "guest_to_neighbours_A": {"Mo": [1.75], "Si": [1.79, 1.79, 2.12, 2.12]}, "guest_Voronoi_volume_A3": 9.2, "largest_move_of_the_host_A": 0.22, "guest_Bader_charge_e": -0.64, "segregation_energy_eV": -0.01}}, {"form": "interstitial, 1.5 Å from the plane", "such_places_per_nm2": 9.78, "r²SCAN": {"nearest_site_of_the_clean_cell_A": 1.48, "guest_to_neighbours_A": {"Si": [1.65, 1.73], "Mo": [1.75]}, "guest_Voronoi_volume_A3": 8.7, "largest_move_of_the_host_A": 0.21, "guest_Bader_charge_e": -0.76, "segregation_energy_eV": 0.09}}], "lowest_form": {"segregation_energy_eV": {"r²SCAN": -0.9, "PBEsol": -0.92, "RPBE": -0.85}, "agreement": "The methods agree on the sign. In r²SCAN, PBEsol and RPBE the boundary binds the guest. They span 0.07 eV, or 8% of the largest."}, "cohesion": {"method": "The cell is parted at the weakest cut that was found for the clean boundary (others may be as weak) by 13 Å of vacuum, with a dipole correction, and relaxed. The change in the work of separation is the guest's energy on the faces less that in its lowest form at the boundary (Rice and Wang's measure), so a positive one strengthens it and a negative one embrittles it. This is ideal brittle parting, with no plasticity, and it matters only as far as the guest gathers there. r²SCAN relaxed 3 of the potential's forms on the faces.", "lab_check": "Too few measurements could be compared to pass or fail our changes to cohesion in conducting compounds. r²SCAN had the right sign for 0 of 2 guests that mechanical tests find to strengthen NiAl's boundaries, or for 2 of 2 with the guest left where the cut finds it. No other compound was checked.", "with_the_guest_in_its_lowest_form_on_or_just_under_either_face": {"form": "added, 0.2 Å beneath the outermost plane of a face that ends in Si", "r²SCAN": {"guest_to_neighbours_A": {"Mo": [1.79], "Si": [1.8]}, "largest_move_of_the_host_A": 0.06, "guest_Bader_charge_e": -0.42, "change_in_work_function_eV": -0.09, "segregation_energy_eV": -1.42}, "change_in_work_of_separation_eV_per_guest": {"r²SCAN": -0.52, "PBEsol": -0.43, "RPBE": -0.47}, "at_this_coverage": {"r²SCAN": {"J_m2": -0.1, "percent_of_the_clean_work": -3.0}}, "agreement": "The methods agree on the sign. In r²SCAN, PBEsol and RPBE it lowers the work of separation of the boundary. They span 0.09 eV, or 17% of the largest."}, "with_the_guest_left_where_that_cut_finds_it": {"form": "added, 0.7 Å beyond the outermost plane of a face that ends in Si", "r²SCAN": {"guest_to_neighbours_A": {"Si": [1.61], "Mo": [1.93]}, "largest_move_of_the_host_A": 0.19, "guest_Bader_charge_e": -0.63, "change_in_work_function_eV": -0.16, "segregation_energy_eV": -1.37}, "change_in_work_of_separation_eV_per_guest": {"r²SCAN": -0.47, "PBEsol": -0.36, "RPBE": -0.43}, "at_this_coverage": {"r²SCAN": {"J_m2": -0.09, "percent_of_the_clean_work": -2.7}}, "agreement": "The methods agree on the sign. In r²SCAN, PBEsol and RPBE it lowers the work of this parting, which isn't the easiest. They span 0.11 eV, or 23% of the largest."}}, "structure": {"about": "The lowest form at the boundary, relaxed in r²SCAN, in Å, from the guest outwards. The boundary is normal to z.", "cell": [[9.056, 0.0, 0.0], [4.528, 9.035, 0.0], [0.0, 0.0, 28.2]], "atoms": "H 0.00 0.00 0.00; Mo -0.60 -0.04 1.79; Mo 1.61 1.10 -0.34; Si 1.72 -1.13 1.04; Si -0.64 2.20 0.77; Si -0.62 -2.39 0.78; Mo -0.60 -0.04 -2.54; Si 1.68 -1.11 -1.72; Si -0.62 2.18 -1.49; Si -0.61 -2.37 -1.49; Mo -2.89 1.13 -0.34; Si 1.67 1.09 2.40; Si -2.88 -1.09 0.99; Si -2.87 -1.09 -1.70; Si 1.66 1.09 -3.10; Mo 1.65 -3.37 -0.34; Si -2.87 1.09 2.40; Si 1.65 3.43 1.00; Si -0.60 2.21 3.20; Si -0.60 -2.31 3.20; Si 1.66 3.43 -1.70; Mo 1.66 -1.17 3.74; Mo 3.93 -0.05 1.86; Si -2.87 1.09 -3.10; Si -0.59 -0.06 4.41; Mo -2.87 -3.39 -0.35; Si 1.66 -3.44 2.41; Si -0.60 2.21 -3.91; Si 3.91 2.15 0.78; Si -0.60 -2.31 -3.91; Mo 3.92 -0.04 -2.55; Si 3.93 2.16 -1.48; Mo -2.85 -1.17 3.73; Mo 1.66 -1.17 -4.44; Mo -0.61 4.48 1.86; Si 1.66 -3.43 -3.10; Si -2.87 -3.43 2.40; Si -0.60 -0.06 -5.09; Mo -0.61 4.48 -2.55; Mo 1.66 3.34 3.74; Mo -2.87 -1.17 -4.44; Si -2.87 -3.43 -3.10; Si 1.67 1.09 5.06; Si 3.93 2.21 3.21; Si -5.11 -2.37 0.78; Mo 1.66 3.34 -4.43; Si -5.13 -2.37 -1.48; Si 3.93 -0.06 4.40; Si -2.86 1.09 5.06; Si 3.92 2.21 -3.91; Si 1.66 1.10 -5.76; Mo -0.60 2.21 5.73; Mo -0.60 -2.31 5.73; Mo 3.92 4.47 1.86; Si -0.60 4.46 4.40; Si 1.66 -3.42 5.07; Si 3.92 -0.05 -5.10; Mo 3.92 4.47 -2.55; Si -5.13 -2.31 3.21; Si -2.87 1.10 -5.76; Si 1.67 -1.19 6.36; Si -2.86 -3.42 5.07; Si -0.61 4.46 -5.10; Mo -0.60 2.21 -6.44; Si -5.13 -2.31 -3.91; Mo -0.60 -2.31 -6.44; Si 1.66 -3.42 -5.77; Si -2.86 -1.19 6.36; Si -0.60 -0.04 7.05; Si 6.17 3.44 0.99; Si 6.18 3.44 -1.70; Si -2.87 -3.42 -5.76; Mo 3.93 2.21 5.74; Si 1.66 -1.19 -7.06; Si 1.67 3.33 6.36; Si 3.93 4.46 4.40; Si -2.87 -1.19 -7.05; Si -0.60 -0.04 -7.75; Si 3.92 4.46 -5.10; Mo 3.92 2.21 -6.44; Mo 1.67 1.08 7.66; Mo 6.19 3.34 3.74; Si 1.66 3.33 -7.05; Mo -5.13 -2.31 5.73; Si 3.93 -0.04 7.05; Mo -2.86 1.08 7.66; Mo 6.19 3.34 -4.44; Si -0.60 4.48 7.05; Mo -5.13 -2.31 -6.44; Mo 1.67 -3.44 7.66; Mo 1.66 1.08 -8.36; Si -0.60 2.19 8.34; Si -0.60 -2.32 8.34; Si 3.93 -0.04 -7.75; Mo -2.86 -3.44 7.66; Mo -2.87 1.08 -8.36; Si -0.60 4.48 -7.75; Mo 1.66 -3.44 -8.36; Si 3.93 4.48 7.05; Si 1.67 -1.17 9.01; Si -0.60 2.19 -9.04; Si -0.60 -2.32 -9.04; Si 3.93 2.19 8.34; Si 6.19 3.33 6.36; Mo -2.87 -3.44 -8.36; Si -2.86 -1.17 9.01; Mo -0.60 -0.05 9.66; Si 1.67 3.34 9.01; Si 3.93 4.48 -7.75; Si 1.66 -1.17 -9.71; Si 6.19 3.33 -7.06; Si -5.13 -2.32 8.34; Si 3.93 2.19 -9.04; Si -2.87 -1.17 -9.71; Mo -0.60 -0.05 -10.36; Si 1.67 1.08 10.19; Si 1.66 3.35 -9.71; Mo 3.93 -0.05 9.66; Si -2.86 1.08 10.19; Si -5.13 -2.32 -9.04; Mo -0.60 4.46 9.66; Si 1.67 -3.44 10.19; Si 1.66 1.08 -10.89; Mo 3.93 -0.05 -10.36; Si -2.86 -3.44 10.19; Si -0.60 2.20 11.01; Si -0.60 -2.32 11.01; Mo -0.60 4.46 -10.36; Si -2.86 1.08 -10.89; Mo 3.93 4.46 9.66; Si 6.19 3.34 9.01; Si 1.66 -3.44 -10.89; Mo 1.67 -1.18 11.55; Si -2.86 -3.44 -10.89; Si 3.93 2.20 11.01; Si -0.60 2.20 -11.70; Mo 3.93 4.46 -10.36; Si -0.60 -2.32 -11.70; Mo -2.86 -1.18 11.55; Si 6.19 3.34 -9.71; Mo 1.67 3.33 11.55; Si -5.13 -2.32 11.01; Mo 1.66 -1.18 -12.25; Si -0.60 -0.14 12.41; Si 3.93 2.20 -11.70; Mo -2.86 -1.18 -12.25; Si 1.67 1.14 12.62; Mo 1.66 3.33 -12.25; Si -5.13 -2.32 -11.70; Si -2.86 1.14 12.62; Si 3.93 -0.14 12.41; Si -0.60 -0.14 -13.11; Si -0.60 4.38 12.41; Si 1.67 -3.38 12.62; Si -2.86 -3.38 12.62; Si 1.67 1.14 -13.32; Mo 6.19 3.33 11.55; Si -2.86 1.14 -13.32; Si 3.93 -0.14 -13.11; Si 3.93 4.38 12.41; Si -0.60 4.38 -13.11; Si 1.67 -3.38 -13.32; Mo -0.60 2.16 13.75; Mo -0.60 -2.36 13.75; Si -2.86 -3.38 -13.32; Mo 6.19 3.34 -12.25; Si 3.93 4.38 -13.11; Mo 3.93 2.16 13.75; Mo -5.13 -2.36 13.75"}, "run_times": ["relaxations with the learned potential PET-MAD, which propose the guest's sites, 3 runs (81 to 168 atoms): 61 to 606 s each on 16 vCPUs (AMD EPYC, Intel Xeon).", "r²SCAN relaxation, 14 runs (81 to 169 atoms): 67 to 430 s each on 8 vCPUs (AMD EPYC, Intel Xeon).", "r²SCAN single point, with a search for lower electronic states, in the DFT code, 4 runs (81 to 82 atoms): 295 to 420 s each on 8 vCPUs (AMD EPYC).", "PBEsol stresses of the perfect crystal, for its lattice, in the DFT code (3 atoms): 20 s on 16 vCPUs (AMD EPYC).", "PBEsol single point, with a search for lower electronic states, in the DFT code, 4 runs (81 to 82 atoms): 134 to 259 s each on 8 vCPUs (AMD EPYC, Intel Xeon).", "RPBE stresses of the perfect crystal, for its lattice, in the DFT code (3 atoms): 19 s on 16 vCPUs (AMD EPYC).", "RPBE single point, with a search for lower electronic states, in the DFT code, 4 runs (81 to 82 atoms): 167 to 208 s each on 8 vCPUs (AMD EPYC, Intel Xeon).", "r²SCAN single point, with a search for lower electronic states, in the DFT code, 6 runs (168 to 433 atoms): 46 to 74 s each on one H100.", "r²SCAN single point, with a search for lower electronic states, in the DFT code, 7 runs (168 to 169 atoms): 37 to 77 s each on one H200.", "PBEsol single point, with a search for lower electronic states, in the DFT code, 4 runs (168 to 433 atoms): 25 to 38 s each on one H100.", "RPBE single point, with a search for lower electronic states, in the DFT code, 5 runs (168 to 169 atoms): 24 to 38 s each on one H200.", "r²SCAN relaxation, 3 runs (168 to 169 atoms): 13 to 15 s each on one H200.", "r²SCAN relaxation, 3 runs (168 to 433 atoms): 15 to 19 s each on one H100.", "PBEsol single point, with a search for lower electronic states, in the DFT code, 3 runs (168 to 169 atoms): 34 to 45 s each on one H200.", "rev-vdW-DF2 stresses of the perfect crystal, for its lattice, in the DFT code (3 atoms): 36 s on 16 vCPUs (Intel Xeon).", "rev-vdW-DF2 single point, with a search for lower electronic states, in the DFT code, 2 runs (81 to 82 atoms): 142 to 155 s each on 8 vCPUs (AMD EPYC).", "RPBE single point, with a search for lower electronic states, in the DFT code, 2 runs (432 to 433 atoms): 25 to 40 s each on one H100.", "rev-vdW-DF2 single point, with a search for lower electronic states, in the DFT code, 2 runs (432 to 433 atoms): 31 to 55 s each on one H100."]}